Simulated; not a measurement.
{"formula": "LaY2In", "space_group": "P4/mmm", "property": "altermagnetism and spin splitting", "method": {"name": "r²SCAN", "program": "dft", "known_error": "Its classing of a given order agreed with a second analysis for all 137 antiferromagnets in our tests, so it is as sure as the calculated order and structure."}, "caution": "The crystal's structure or ground state is in some doubt; see the notes after the results.", "structure": {"cell": {"a": 3.744, "c": 8.914}, "sites": [["La", "1a", 0, 0, 0], ["Y", "2h", 0.5, 0.5, 0.2857], ["In", "1b", 0, 0, 0.5]], "relaxed_in": "r²SCAN", "starting_structure": "a calculated one from the Alexandria database"}, "values": {"is_altermagnet": false, "largest_spin_moment_within_a_sphere_μB": 0.33}, "ground_state": {"method": "r²SCAN", "program": "dft", "energy_above_hull_meV_per_atom": 47, "magnetic_order": "antiferromagnetic"}, "notes_on_the_results": {"notes": ["In the calculated order, spins are parallel out to 3.74 Å, and opposed in all of the Y–Y pairs at 3.82 Å and in all at 5.09 Å. The real crystal's pattern can be another.", "It isn't an altermagnet, since an inversion takes one spin's atoms to the other's, which makes the two spins' bands the same at every k-point. None of the orders that were searched is one.", "The remaining notes are on the crystal's structure and ground state.", "DFT often gives a metal weak moments that the real one lacks, so this one's may not be real."]}}